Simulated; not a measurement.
{"property": "formation energy and charge levels of a defect in a 2D semiconductor or insulator", "host": "monolayer WSe₂ (2H)", "formula": "WSe2", "defect": "P on a site of Se beside a vacancy on a site of Se in the same plane of atoms", "symbol": "P_Se–v_Se", "series": ["Atoms on a site of Se, beside a vacancy on a site of Se in the same plane of atoms, in monolayer WSe₂, with what is put in changing", "Monolayers with P on the site of an anion beside a vacancy on the site of an anion in the same plane of atoms, with the host changing"], "method": "Plane-wave PAW DFT in our DFT code, on a free-standing monolayer that repeats only in its plane, with no symmetry and no vibrations. r²SCAN+rVV10 made 61 rough relaxations in a cell of 48 sites at one k-point, from different sites, remade bonds, random moves and net spins, and from the lowest neutral shapes among 120 relaxations in the learned potential PET-MAD and in another. r²SCAN+rVV10 relaxed the lowest few at each charge in the main cell of 108 sites at Γ, and HSE06, which has no dispersion here, relaxed the lowest few of those, and each charge's shape at the next. r²SCAN+rVV10 also tried HSE06's lowest. rev-vdW-DF2 relaxed only r²SCAN+rVV10's lowest, or failing that HSE06's. Each of these three functionals has its own lattice, which is held. Forces were brought under 0.025 eV/Å. The charges from −2 to +2 were tried. The screened hybrid is a single point on HSE06's structure. It is r²SCAN with a share of exact exchange that follows the sheet's calculated screening, from 6% at short range to 100% at long range. Spin–orbit coupling is only in the values that name it, which are single points with any moment along the normal. Each listed charge's lowest state in the main cell was tested by our DFT code's search for lower electronic states. A charged cell is corrected to a lone defect by our own form of the dielectric-slab correction (after Komsa and others, Phys. Rev. X 4, 031044), with r²SCAN+rVV10's static polarisabilities and the far atoms' potentials.", "lab_check_and_known_error": "This kind missed its lab check for levels, sites and ionisation energies, and passed it for the type of doping. The levels were measured by tunnelling in Mo and W dichalcogenides on substrates, while these sheets are free, and are themselves uncertain by 0.1 to 0.35 eV. With spin–orbit shifts added, HSE06's one-electron levels missed 21 measured depths by 0.30 eV on average (14% of the gap, against a mark of 10%), mostly by being shallower, and ordered 87% of clearly different pairs rightly. Its charge transition levels missed 12 by 0.29 eV (15%), the screened hybrid's by 0.27 (14%), and both ordered only 55% rightly. HSE06 had the measured type of doping in 24 of 26 cases, and the site, shape or spin in 10 of 14, some of them measured on thicker crystals, and two hosts' ionisation energies missed by 3% on average. Before doubtful measurements were set aside those were 25 of 29, 10 of 15 and, for three hosts, 6%. No formation energy was checked against a measurement. In r²SCAN+rVV10, and mostly in Mo and W dichalcogenides, a cell about twice as large moved formation energies and levels by 0.02 eV on average (under 1% of the mean energy or gap), though a shallow carrier's can move by 0.2. In that functional VASP repeated 49 formation energies to 0.02 eV on average (0.7% of their mean size), and 99 levels to under 0.01 eV (0.3% of the gap). In 59 cases from across this kind, a search with three times the starts found an HSE06 state that was over 0.1 eV lower (4% of a typical gap) at 10 of 195 charges, by up to 0.85 eV, though at none in a Mo or W dichalcogenide.", "definitions": "A defect counts as named while its guests stay near their sites and no other atom leaves its own by most of a bond. Other defects of the same atoms, such as swaps, weren't searched in full. Charge transition levels are thermodynamic, between the lowest shapes and spins found at each charge, and include the weakly screened energy of charging a sheet in vacuum. Of the band gaps, only the screened hybrid's and G₀W₀'s have that energy too, so a level just beyond another method's edge (a negative depth) can be inside a free sheet's gap. The screened hybrid's depths can be a few tenths of an eV too large, as its gap is mostly wider than G₀W₀'s and lacks spin–orbit coupling. A substrate or a dielectric would narrow the gap, and make donors and acceptors shallower. A carrier spreads over the cell if its mean weight on the outer half of the atoms is over 60% of that on all. A charge that is only such a carrier isn't counted, and a method that doesn't hold a charge has no value for its levels. A defect that is positive at mid-gap acts as a donor, and one that is negative as an acceptor, while a neutral one may still be a deep trap. There two charges are given where a level lies within 0.1 eV, and a neutral defect's spread carrier counts as given up. The screening length is 2π times the in-plane polarisability. One-electron levels are Kohn–Sham eigenvalues above that method's valence band, aligned by the far atoms with no charge correction. They're among the ten bands on either side of the last filled one, less those that spread over the cell. Without spin or spin–orbit coupling each holds two electrons. HSE06's solid reservoirs have r²SCAN+rVV10's cells, which are scaled to its own minimum unless they hold layers, chains or molecules. In a limit that is rich in one of the host's elements, the monolayer sets the other's, and no further compound is considered. A method in which the monolayer is unstable against its elements has no such limits. Heights count from the bent sheet, and nearest atoms are in Å from the defect's middle, with z along the normal. Moments are Hirshfeld's. A small v is a vacancy.", "notes": ["At the charge +2, r²SCAN+rVV10 didn't hold a further hole at the defect.", "In HSE06 the level to the charge -2 lies well inside the conduction band, and isn't listed.", "In the screened hybrid the charge +1 is stable over less than 0.15 eV, which is within the method's error."], "host_values": {"lattice_constants_Å": {"HSE06": [3.287], "r²SCAN+rVV10": [3.299], "rev-vdW-DF2": [3.304]}, "bonds_in_HSE06_Å": {"W–Se": [2.52]}, "band_gap_eV": {"HSE06": 2.08, "screened hybrid": 2.58, "r²SCAN+rVV10": 1.7, "rev-vdW-DF2": 1.6, "r²SCAN+rVV10 with spin–orbit coupling": 1.41, "G₀W₀ from r²SCAN, on HSE06's structure": 2.35}, "valence_band_from_the_vacuum_eV": {"HSE06": -5.47, "screened hybrid": -5.77, "r²SCAN+rVV10": -5.34, "rev-vdW-DF2": -5.31, "r²SCAN+rVV10 with spin–orbit coupling": -5.09}, "static_screening_length_in_r²SCAN+rVV10_Å": 44.1, "formation_energy_eV_per_formula_unit": {"HSE06": -1.94, "r²SCAN+rVV10": -1.62, "rev-vdW-DF2": -1.48}}, "formation_energy_when_neutral_eV": {"from black P and solid Se (P3_121)": {"HSE06": 4.38, "r²SCAN+rVV10": 4.28, "rev-vdW-DF2": 3.95}, "on the two limits": "They are lower bounds, since a guest's own compounds with the host's elements may form first, which can raise them by several eV.", "W-rich, with P from black P": {"HSE06": 2.44, "r²SCAN+rVV10": 2.66, "rev-vdW-DF2": 2.47}, "Se-rich, with P from black P": {"HSE06": 4.38, "r²SCAN+rVV10": 4.28, "rev-vdW-DF2": 3.95}}, "energy_to_part_it_into_its_two_neutral_defects_eV": {"HSE06": 0.1, "r²SCAN+rVV10": 0.11, "rev-vdW-DF2": 0.13}, "charge_with_the_Fermi_level_at_mid_gap": {"HSE06": "-1", "screened hybrid": "-1", "r²SCAN+rVV10": "-1", "rev-vdW-DF2": "-1"}, "charges_stable_within_the_gap": {"HSE06": [0, -1], "screened hybrid": [1, 0, -1]}, "charge_transition_levels": [{"transition": "(+1/0)", "caution": "Some of these results are doubtful; see the notes after them.", "from_the_vacuum_eV": {"HSE06": -5.74, "screened hybrid": -5.73, "r²SCAN+rVV10": -5.63, "rev-vdW-DF2": -5.59}, "above_the_valence_band_eV": {"HSE06": -0.27, "screened hybrid": 0.04, "r²SCAN+rVV10": -0.29, "rev-vdW-DF2": -0.28}, "below_the_conduction_band_eV": {"HSE06": 2.34, "screened hybrid": 2.54, "r²SCAN+rVV10": 1.99, "rev-vdW-DF2": 1.88}, "notes_on_the_results": {"caution": ["The defect overlaps its images, so this value depends on the cell's size. In r²SCAN+rVV10 it moves by -0.13 eV from Γ to the zone's boundary."]}}, {"transition": "(0/-1)", "from_the_vacuum_eV": {"HSE06": -4.83, "screened hybrid": -4.83, "r²SCAN+rVV10": -4.81, "rev-vdW-DF2": -4.83, "r²SCAN+rVV10 with spin–orbit coupling": -4.72}, "above_the_valence_band_eV": {"HSE06": 0.64, "screened hybrid": 0.94, "r²SCAN+rVV10": 0.54, "rev-vdW-DF2": 0.49, "r²SCAN+rVV10 with spin–orbit coupling": 0.37}, "below_the_conduction_band_eV": {"HSE06": 1.43, "screened hybrid": 1.64, "r²SCAN+rVV10": 1.16, "rev-vdW-DF2": 1.11, "r²SCAN+rVV10 with spin–orbit coupling": 1.04}}], "agreement_of_the_methods": "HSE06, r²SCAN+rVV10 and rev-vdW-DF2 agree on the sign of the formation energy from the elements, and span 0.43 eV, or 10% of the largest. HSE06, screened hybrid, r²SCAN+rVV10 and rev-vdW-DF2 agree on its charge at mid-gap. From the vacuum, the 4 functionals' (+1/0) levels span 0.15 eV, or 7% of HSE06's gap. From the vacuum, the 4 functionals' (0/-1) levels span 0.02 eV, or 1% of HSE06's gap.", "states": [{"charge": 1, "method": "HSE06", "net_spin_μB": 0, "structure": "One P lies 0.23 Å inwards and 0.13 Å sideways from a site of Se, with 3 W at 2.38 (×2) and 2.42 Å. A site of Se is empty, and around it W–W is 2.97, 3.03 and 3.06 Å, against 3.29 Å in the perfect sheet. The two sites are 3.29 Å apart, in one plane of atoms.", "Bader_charges_e": ["P -0.59"], "one_electron_levels_in_the_gap_eV": {"HSE06": ["0.27: empty, 59% on W, 27% on Se, 14% on P", "1.65: empty, 69% on W, 29% on Se", "1.81: empty, 67% on W, 30% on Se"]}, "charge_correction_eV": 0.7, "nearest_atoms": ["P 0.78 -1.37 1.36", "W 2.44 -0.51 -0.12", "W -0.76 -0.32 -0.13", "W 0.92 -3.35 -0.03", "W 0.73 2.25 -0.17", "W -2.32 2.27 -0.17", "Se 0.83 -1.47 -1.77", "Se 2.35 1.36 1.56", "Se -2.35 -1.37 1.57", "Se 0.79 4.10 1.56", "Se -3.94 1.39 1.57", "Se -2.37 4.12 1.56", "Se 4.09 -1.45 1.60", "Se -0.77 -4.26 1.64", "Se 2.52 -4.31 1.65", "Se -0.79 1.39 -1.95"]}, {"charge": 0, "method": "HSE06", "net_spin_μB": 1, "structure": "One P lies 0.22 Å inwards and 0.13 Å sideways from a site of Se, with 3 W at 2.39 (×2) and 2.42 Å. A site of Se is empty, and around it W–W is 3.03 and 3.06 (×2) Å, against 3.29 Å in the perfect sheet. The two sites are 3.29 Å apart, in one plane of atoms.", "largest_moments_μB": ["P 0.26", "W 0.20", "W 0.13", "W 0.09"], "Bader_charges_e": ["P -0.60"], "one_electron_levels_in_the_gap_eV": {"HSE06": ["1.72: up, empty, 69% on W, 29% on Se", "1.81: up, empty, 68% on W, 30% on Se", "0.54: down, empty, 52% on W, 26% on Se, 22% on P", "1.78: down, empty, 69% on W, 30% on Se", "1.88: down, empty, 66% on W, 30% on Se"], "r²SCAN+rVV10 with spin–orbit coupling": ["0.11: empty", "1.12 (×2): empty", "1.33 (×2): empty"]}, "nearest_atoms": ["P 0.79 -1.37 1.36", "W 2.45 -0.51 -0.12", "W -0.76 -0.37 -0.15", "W 0.88 -3.34 -0.04", "W 0.74 2.26 -0.17", "W -2.32 2.26 -0.16", "Se 2.35 1.35 1.56", "Se -2.34 -1.37 1.57", "Se 0.83 -1.47 -1.79", "Se -3.94 1.38 1.58", "Se 0.79 4.10 1.56", "Se -2.37 4.11 1.57", "Se 4.07 -1.45 1.60", "Se -0.77 -4.27 1.63", "Se 2.50 -4.29 1.63", "Se -0.79 1.39 -1.94"]}, {"charge": -1, "method": "HSE06", "net_spin_μB": 0, "structure": "One P lies 0.13 Å inwards and 0.12 Å sideways from a site of Se, with 3 W at 2.42 (×2) and 2.46 Å. A site of Se is empty, and around it W–W is 3.04, 3.08 and 3.11 Å, against 3.29 Å in the perfect sheet. The two sites are 3.29 Å apart, in one plane of atoms.", "Bader_charges_e": ["P -0.64"], "one_electron_levels_in_the_gap_eV": {"HSE06": ["0.12: filled, 63% on W, 26% on Se, 11% on P", "1.89: empty, 67% on W, 29% on Se", "1.93: empty, 68% on W, 30% on Se"], "r²SCAN+rVV10 with spin–orbit coupling": ["1.18 (×2): empty", "1.37 (×2): empty"]}, "charge_correction_eV": 0.76, "nearest_atoms": ["P 0.79 -1.37 1.44", "W 2.43 -0.52 -0.12", "W -0.75 -0.43 -0.18", "W 0.84 -3.31 -0.07", "W -2.31 2.26 -0.14", "W 0.74 2.26 -0.15", "Se -2.33 -1.37 1.55", "Se 2.35 1.34 1.56", "Se -3.94 1.37 1.57", "Se 0.79 4.10 1.57", "Se -2.37 4.11 1.58", "Se 4.06 -1.44 1.59", "Se 2.46 -4.26 1.62", "Se -0.77 -4.26 1.62", "Se 0.83 -1.47 -1.82", "Se -0.79 1.38 -1.92"]}], "run_times": ["r²SCAN+rVV10 single point in our DFT code (48 atoms): 18 s on 4 vCPUs (AMD EPYC).", "r²SCAN+rVV10 rough relaxations of the search, up to eight in turn, in our DFT code, 14 runs (47 atoms): 41 to 2,656 s each on 4 vCPUs (AMD EPYC, Intel Xeon).", "relaxations with a learned potential, and not DFT (47 atoms): 9 s on one shared H100.", "relaxations with the learned potential PET-MAD, and not DFT (47 atoms): 88 s on 16 vCPUs (AMD EPYC).", "r²SCAN+rVV10 single point in our DFT code, 6 runs (107 to 108 atoms): 36 to 306 s each on 16 vCPUs (AMD EPYC, Intel Xeon).", "r²SCAN+rVV10 relaxation in our DFT code, 5 runs (107 atoms): 147 to 498 s each on 16 vCPUs (Intel Xeon).", "HSE06 single point in our DFT code (108 atoms): 14 s on one H200.", "HSE06 relaxation in our DFT code, 4 runs (107 atoms): 13 to 30 s each on one H100.", "HSE06 search for a lower electronic state in our DFT code, 4 runs (107 atoms): 42 to 103 s each on one H100.", "r²SCAN+rVV10 search for a lower electronic state in our DFT code, 4 runs (107 atoms): 263 to 1,619 s each on 16 vCPUs (AMD EPYC, Intel Xeon).", "screened hybrid single point in our DFT code (108 atoms): 24 s on one H100.", "screened hybrid single point with a search for a lower electronic state in our DFT code, 4 runs (107 atoms): 48 to 124 s each on one H100.", "rev-vdW-DF2 single point in our DFT code (108 atoms): 27 s on 16 vCPUs (AMD EPYC).", "rev-vdW-DF2 relaxation with a search for a lower electronic state in our DFT code, 4 runs (107 atoms): 76 to 404 s each on 16 vCPUs (Intel Xeon).", "r²SCAN+rVV10 spin–orbit single point in our DFT code (108 atoms): 14 s on one H100.", "r²SCAN+rVV10 spin–orbit single point with a search for a lower electronic state in our DFT code, 4 runs (107 atoms): 22 to 53 s each on one H100."]}